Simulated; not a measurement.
{"formula": "CoPaUS4", "space_group": "P-1", "property": "orbital make-up of the electronic states", "method": {"name": "r²SCAN, with Löwdin's projections of the states", "program": "our DFT code", "known_error": "In our tests on 61 crystals, our DFT code and VASP agreed within 0.05 eV on a centre and 1 point on a share nine times in ten, but another choice of orbitals often changes a share by 10 to 60% of itself, and typically moves a centre by 0.1 eV, or by 0.3 for an early metal's d and 0.7 for a metal's p."}, "notes": ["Our DFT code projects the states on free atoms' orbitals, made orthogonal by Löwdin's method, and our own script averages over energy, so counts and shares are approximate.", "A shell's centre is the mean energy of the middle 80% of its filled states, over all its element's atoms, and its marks are the means around their 10% and 90% points. Its count includes its share of the bonds, so a formally empty shell has one too.", "In reality the 5f states of Pa and U are much changed by spin–orbit coupling and by correlation, which are left out, so their figures are only a rough guide.", "The shares of the highest filled and the lowest empty state are means over any states that are degenerate with them. Those within 0.3 eV can differ, since a flatter band nearby can outweigh that state.", "The rest of the states lies in shells that aren't named, such as most elements' outer s, or in no orbital, as between the atoms. Most metals' empty p shells aren't projected on, so their neighbours' counts and shares take in part of that weight.", "The d shells of Pa and U are wide enough to take in part of the neighbours' states, so their weight in the filled states can be too high.", "The remaining notes are on the crystal's structure and ground state.", "Few compounds of Pa have been made, so a missing competing phase is likelier than usual.", "A partly filled 5f shell has several states in r²SCAN, and a calculation can end in one that is up to 0.1 eV per atom above the lowest, with another gap and another ranking of the magnetic orders. An order of the 5f electrons can distort a crystal far more here than it really does: in our tests it strained a cubic one by 3.5%.", "The ground state's moments on protactinium and uranium are the spins alone, without the orbital moments that spin–orbit coupling brings. The real moments on protactinium and uranium, and their order, may be quite different, or they may vanish.", "r²SCAN puts the filled 5f levels of protactinium and uranium too high and the empty ones too low, so the real gap may be much wider than r²SCAN's.", "r²SCAN can choose the wrong magnetic order, or give one to a crystal that really has none.", "r²SCAN puts the magnetic metals Cr, Fe and Co too low in energy beside many of their compounds, so this crystal's energy above the hull may be too high."], "caution": "The crystal's structure or ground state is in some doubt; see the notes after the results.", "values": {"filled_shells": {"Co 3d": {"electrons_per_atom": 7.7, "centre_eV": -2.4, "lower_mark_eV": -4.9, "upper_mark_eV": -0.9}, "Pa 6d": {"electrons_per_atom": 2.6, "centre_eV": null, "lower_mark_eV": null, "upper_mark_eV": -1.3}, "Pa 5f": {"electrons_per_atom": 1.8, "centre_eV": -1.65, "lower_mark_eV": -4.5, "upper_mark_eV": -0.2}, "U 6d": {"electrons_per_atom": 2.2, "centre_eV": null, "lower_mark_eV": null, "upper_mark_eV": -1.0}, "U 5f": {"electrons_per_atom": 3.1, "centre_eV": -0.68, "lower_mark_eV": -3.1, "upper_mark_eV": -0.3}, "S 3p": {"electrons_per_atom": 4.4, "centre_eV": -4.31, "lower_mark_eV": -5.9, "upper_mark_eV": -2.4}}, "shares_within_0.3_eV_of_the_valence_band_top_percent": {"U 5f": 41, "Pa 5f": 31, "U 6d": 8, "Co 3d": 8, "S 3p": 5, "Pa 6d": 4, "the rest": 3}, "shares_within_0.3_eV_of_the_conduction_band_bottom_percent": {"Pa 5f": 55, "U 5f": 16, "Co 3d": 11, "U 6d": 6, "Pa 6d": 5, "S 3p": 4, "the rest": 4}, "shares_of_the_highest_filled_state_percent": {"Pa 5f": 36, "U 5f": 19, "U 6d": 14, "Pa 6d": 14, "Co 3d": 6, "S 3p": 5, "the rest": 6}, "shares_of_the_lowest_empty_state_percent": {"Pa 5f": 35, "Co 3d": 22, "U 5f": 17, "U 6d": 10, "Pa 6d": 6, "S 3p": 5, "the rest": 5}}, "structure": {"cell": {"a": 6.505, "b": 6.583, "c": 7.429, "alpha": 73.61, "beta": 89.79, "gamma": 78.53}, "sites": [["Co", "2i", 0.2475, 0.2586, 0.189], ["Pa", "2i", 0.3119, 0.7803, 0.0538], ["U", "2i", 0.3055, 0.7748, 0.559], ["S", "2i", 0.0218, 0.0277, 0.2333], ["S", "2i", 0.2732, 0.4699, 0.3743], ["S", "2i", 0.2775, 0.4602, 0.89], ["S", "2i", 0.4709, 0.0245, 0.7448]], "relaxed_in": "r²SCAN", "starting_structure": "a calculated one from the Alexandria database"}, "ground_state": {"method": "r²SCAN", "program": "our DFT code", "energy_above_hull_meV_per_atom": 88, "magnetic_order": "antiferromagnetic"}, "notes_on_the_results": {"notes": ["Part of Pa 6d lies far down, among the s bands, which pull its lower mark down to −13.8 eV, and can pull its centre too, which comes out at −5.56 eV, so neither is given as a value.", "Part of U 6d lies far down, among the s bands, which pull its lower mark down to −13.7 eV, and can pull its centre too, which comes out at −5.20 eV, so neither is given as a value.", "Energies are from the valence-band top, and states are counted down to −12 eV, or −17 for Pa 6d, U 6d and S 3p. A shell may have gaps between its marks, so its centre is a mean and needn't be a level. Weight in a distant band can pull a mark far out, and the centre too.", "The remaining notes are on the crystal's structure and ground state.", "The crystal's relaxation began in space group P2_1/m with 14 atoms in the primitive cell, and didn't keep that symmetry.", "The ground state's band edges weren't searched for again with spin–orbit coupling, so its gap with that may be too wide."]}, "run_times": {"this_property": ["Our DFT code, r²SCAN single point with density of states (28 atoms, 48 k-points, 336-point k-mesh for the density of states, spin-polarised): 10 min on 16 vCPUs (Intel Xeon)."]}}